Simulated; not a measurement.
{"formula": "Ba2SnVO6", "space_group": "I4/mmm", "property": "Mössbauer parameters", "of": {"nucleus": "119Sn"}, "method": {"name": "r²SCAN", "program": "dft", "known_error": "In our tests its isomer shifts missed 27 measured ones by 0.12 mm/s on average, and its splittings were typically a quarter off, and too large for tin(II)."}, "notes": ["The parameters are for atoms at rest. Velocities are for the γ ray of 23.87 keV. They are calculated without the U, on the structure and in the magnetic order that r²SCAN+U gave. The splitting has the sign of eQVzz, for the excited level's tabulated quadrupole moment Q of −132 mb (Stone, IAEA, INDC(NDS)-0833, 2021).", "The hyperfine field rests on the calculated magnetic order, leaves out its orbital and dipolar parts, and isn't given as a value. At Sb in Pd₂MnSb it was 15% too large (Phys. Rev. C 13, OSTI 7362589).", "The isomer shift is against CaSnO₃ or SnO₂, from the density at the nucleus by a straight line that is fitted to the measured shifts of 27 sites. How well it ranks similar crystals hasn't been tested.", "Spin–orbit coupling is left out, which can move the gradients at and beside Sn. In our tests it moved some heavy elements' by next to nothing, and Bi's in Bi₂Se₃ by over half.", "The gradients are those of the magnetic state, whose order, uneven filling of the orbitals or slight distortion can give a site a gradient or an asymmetry that the structure's symmetry forbids.", "The remaining notes are on the crystal's structure and ground state.", "r²SCAN+U can choose the wrong magnetic order, or give one to a crystal that really has none.", "A U can give moments to a compound with one d electron that really has none, as it does the metal SrVO₃, and VO₂, whose ions really pair."], "caution": "The crystal's structure or ground state is in some doubt; see the notes after the results.", "values": {"sites": {"Sn": {"isomer_shift_mm_per_s": 0.1, "quadrupole_splitting_mm_per_s": -0.67, "Vzz_1e21_V_per_m2": 8.07, "asymmetry": 0, "Vzz_axis": "along c (towards a neighbouring O)", "contact_hyperfine_field_T": null}}}, "structure": {"cell": {"a": 5.768, "c": 7.969}, "sites": [["Ba", "4d", 0, 0.5, 0.25], ["Sn", "2a", 0, 0, 0], ["V", "2b", 0, 0, 0.5], ["O", "4e", 0, 0, 0.2656], ["O", "8h", 0.2523, 0.2523, 0]], "relaxed_in": "r²SCAN+U (U = 1 eV on V)", "starting_structure": "a calculated one from the Alexandria database"}, "ground_state": {"method": "r²SCAN+U", "program": "dft", "energy_above_hull_meV_per_atom": 86, "magnetic_order": "antiferromagnetic"}, "notes_on_the_results": {"notes": ["At Sn the calculation gives a contact hyperfine field of size 0.9 T.", "By Löwdin's projections, Sn's valence shell holds 0.76 s and 1.51 p electrons, of which the p orbital along the axis of Vzz holds 0.50 electrons, and the two across it 0.51 each on average. These counts move charge from anions to cations, so they compare only between sites with like neighbours, and to about 0.03 electron. In our tests an imbalance of under 0.2 electron followed the gradient poorly. In a few test crystals an s electron was worth about +3.6 mm/s of shift, and a p electron −0.4.", "The remaining notes are on the crystal's structure and ground state.", "The electrons with a U may settle in several states, and this is the lowest that a search found in this cell."]}, "run_times": {"this_property": ["r²SCAN single point (20 atoms, 32 k-points, spin-polarised): 32 s on 4 vCPUs (AMD EPYC).", "r²SCAN single point, 2 runs (20 atoms, 150 k-points, spin-polarised): 22 to 32 s each on 16 vCPUs (AMD EPYC).", "r²SCAN single point with electric field gradients (20 atoms, 150 k-points, spin-polarised): 20 s on 16 vCPUs (AMD EPYC).", "Together these used 22 vCPU-minutes."]}}